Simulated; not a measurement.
{"formula": "Fe2Ir", "space_group": "Cmcm", "property": "Bader charges", "method": {"name": "r²SCAN, with Bader's analysis of the density", "program": "our DFT code", "known_error": "In our tests on over 100 crystals, our DFT code's and VASP's mean charges of an element differed by 0.01 e in the median, and by about 0.3 e at most, in perchlorates, where our DFT code's match a calculation with all the electrons."}, "notes": ["Sites are numbered by element in the order of the structure's list, and are given only where an element's atoms differ by 0.05 e or more.", "A Bader charge is not an oxidation state: in a salt it's usually smaller, and in an alloy it also counts how the atoms share the space.", "Our own script averages the atoms' charges, and gives any maximum of the density on a bond between two like atoms of a non-metal or metalloid to those atoms.", "Electrons between the atoms, as in an electride, count as an atom's unless the density has a maximum there.", "The values leave out spin–orbit coupling.", "The remaining notes are on the crystal's structure and ground state.", "r²SCAN puts the magnetic metals Cr, Fe and Co too low in energy beside many of their compounds, so one that has been made can seem unstable, most of all where that element is among its competing phases.", "The magnetic orders were compared without spin–orbit coupling, which is strong on Ir, and can change which is lowest.", "r²SCAN can give a metal moments that are too large, or that the real one lacks, and can choose the wrong order."], "caution": "The crystal's structure or ground state is in some doubt; see the notes after the results.", "structure": {"cell": {"a": 2.935, "b": 12.647, "c": 4.215}, "sites": [["Fe", "4c", 0, 0.0874, 0.25], ["Fe", "4c", 0, 0.7486, 0.25], ["Ir", "4c", 0, 0.4161, 0.25]], "relaxed_in": "r²SCAN", "starting_structure": "a calculated one from the Alexandria database"}, "values": {"mean_charges_e": {"Fe": 0.47, "Ir": -0.95}, "charges_of_unlike_sites_e": {"Fe1": 0.6, "Fe2": 0.35}, "mean_basin_volumes_Å3": {"Fe": 10.6, "Ir": 18.0}}, "ground_state": {"method": "r²SCAN", "program": "our DFT code", "energy_above_hull_meV_per_atom": 20, "magnetic_order": "ferromagnetic"}, "notes_on_the_results": {"notes": ["The remaining notes are on the crystal's structure and ground state.", "The crystal's relaxation moved far from the starting structure."]}, "run_times": {"this_property": ["Our DFT code, r²SCAN single point with Bader charges (6 atoms, 1,120 k-points, spin-polarised): 60 s on 4 vCPUs (AMD EPYC)."]}}